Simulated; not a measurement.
{"material": "amorphous Al₀.₈Ge₀.₂O₁.₁₆N₀.₂₉ on GaN", "family": "amorphous insulators on GaN and silicon carbide", "design": {"channel": "GaN", "host": "Al", "guest": "Ge", "share": 0.2, "nitrogen": 0.2}, "what": "one periodic stack of amorphous Al₀.₈Ge₀.₂O₁.₁₆N₀.₂₉ and GaN(0001), with two interfaces", "formula": "Al44Ga120Ge11H18N138O70", "method": "Quenched from the melt with the learned potential PET-MAD, and partly relaxed in r²SCAN with the channel's inner planes held. The barriers use this stack's line-up, HSE06 edges for the channel, and dielectric-dependent PBE0 edges for the vibrating glass. The channel is two mirrored halves, whose backs are capped with hydrogen and face each other across a gap.", "check_against_measurements": {"summary": "Barriers for holes were compared with 18 photoemission values from three groups, mostly of simple oxides on GaN. A change of insulator within one group's values was 0.63 eV off, against 1.03 eV for predicting no change, but among the metal oxides alone it was hardly better than predicting no change. Barriers for electrons failed the same check (1.6 eV off, no better than no change), and oxynitrides, the interface's own dipole and the other properties are unchecked.", "properties": {"barrier for holes": {"bar": "missed, with an error in a change of 0.63 eV, where 0.5 was allowed and predicting no change gives 1.03", "least_change_taken_as_resolved": "0.65 eV"}}, "failed": {"barrier for electrons": "an error in a change of 1.63 eV, against a bar of 0.50 and 1.60 for predicting no change"}}, "known_limit": "Against 12 measured cases on GaN and SiC, ten of this method's conduction edges were within about 0.8 eV, as often high as low. MgO's was about 3 eV too low, and that of an oxide of Al and Ti 1.5 eV too high. So a change in the barrier for electrons between insulators was no better than predicting none.", "caveats": ["By our own rule, a cell is partly crystallised if its cations' strongest Bragg peak is over half a perfect crystal's. Glassy ones have 0.15 to 0.4 of it, and some lie between.", "The hybrid's gaps of these glasses can miss those of real films by about 2 eV either way. Silica's is 9.9 eV against a measured 8.9 (Afanas'ev and Stesmans, 2000), and MgO's barriers on GaN are 2.3 eV for holes and 0.1 for electrons, against a measured 1.2 and 2.8 (Supardan and colleagues, 2019)."], "against_photoemission": "This very pair wasn't compared. In the check's Al₂O₃ on GaN, the insulator's conduction edge over the channel's valence edge is 0.13 eV above the median of 3 series of measurements (whose values span 0.8 eV), and the barrier for holes is within 0.1 eV of the median of 2 series of measurements (whose values span 0.8 eV). Nitrogen moves the valence edge, and this design may miss by another amount.", "quench_ps": 13.8, "partly_crystallised": false, "strongest_bragg_peak_of_the_cations": 0.185, "barriers_ev": {"electrons": 1.892, "holes": 0.548}, "r2scan_gap_at_one_k_point_ev": 0.972, "largest_force_left_ev_angstrom": 0.106, "structure_from_learned_potential": {"lattice_angstrom": [[9.567, 5.524, 0.0], [-9.567, 5.524, 0.0], [0.0, 0.0, 47.255]], "sites_fractional": [["Ga", 0.0122, 0.5075, 0.5948], ["Ga", 0.1735, 0.8361, 0.5916], ["Ga", 0.007, 0.9977, 0.5925], ["Ga", 0.1785, 0.3363, 0.5938], ["Ga", 0.3431, 0.6703, 0.592], ["Ga", 0.3381, 0.1681, 0.5931], ["Ga", 0.5121, 0.5036, 0.5933], ["Ga", 0.672, 0.8331, 0.5922], ["Ga", 0.5038, 0.0045, 0.594], ["Ga", 0.6732, 0.3321, 0.5924], ["Ga", 0.8391, 0.6649, 0.5951], ["Ga", 0.8496, 0.1687, 0.5968], ["N", 0.1765, 0.671, 0.5794], ["N", 0.3369, 0.0028, 0.5787], ["N", 0.17, 0.1671, 0.58], ["N", 0.3431, 0.5012, 0.5798], ["N", 0.5076, 0.8392, 0.5801], ["N", 0.5053, 0.3342, 0.5797], ["N", 0.6748, 0.6686, 0.5794], ["N", 0.8409, 0.0017, 0.581], ["N", 0.6804, 0.1668, 0.5817], ["N", 0.8417, 0.4971, 0.5799], ["N", 0.0035, 0.8317, 0.5794], ["N", 0.0095, 0.3373, 0.5822], ["Ga", 0.1674, 0.6669, 0.5384], ["Ga", 0.3337, 0.0004, 0.5382], ["Ga", 0.1672, 0.1668, 0.5386], ["Ga", 0.3347, 0.4998, 0.5386], ["Ga", 0.5009, 0.8345, 0.5387], ["Ga", 0.5004, 0.3336, 0.5386], ["Ga", 0.6679, 0.6665, 0.5385], ["Ga", 0.8343, 0.0008, 0.539], ["Ga", 0.669, 0.1666, 0.5395], ["Ga", 0.8346, 0.4999, 0.539], ["Ga", 0.9996, 0.8324, 0.5385], ["Ga", 0.0006, 0.3339, 0.5397], ["N", 0.0, 0.5, 0.5252], ["N", 0.1667, 0.8333, 0.5252], ["N", 0.0, 0.0, 0.5252], ["N", 0.1667, 0.3333, 0.5252], ["N", 0.3333, 0.6667, 0.5252], ["N", 0.3333, 0.1667, 0.5252], ["N", 0.5, 0.5, 0.5252], ["N", 0.6667, 0.8333, 0.5252], ["N", 0.5, 0.0, 0.5252], ["N", 0.6667, 0.3333, 0.5252], ["N", 0.8333, 0.6667, 0.5252], ["N", 0.8333, 0.1667, 0.5252], ["Ga", 0.0, 0.5, 0.4838], ["Ga", 0.1667, 0.8333, 0.4838], ["Ga", 0.0, 0.0, 0.4838], ["Ga", 0.1667, 0.3333, 0.4838], ["Ga", 0.3333, 0.6667, 0.4838], ["Ga", 0.3333, 0.1667, 0.4838], ["Ga", 0.5, 0.5, 0.4838], ["Ga", 0.6667, 0.8333, 0.4838], ["Ga", 0.5, 0.0, 0.4838], ["Ga", 0.6667, 0.3333, 0.4838], ["Ga", 0.8333, 0.6667, 0.4838], ["Ga", 0.8333, 0.1667, 0.4838], ["N", 0.1667, 0.6667, 0.4703], ["N", 0.3333, 1.0, 0.4703], ["N", 0.1667, 0.1667, 0.4703], ["N", 0.3333, 0.5, 0.4703], ["N", 0.5, 0.8333, 0.4703], ["N", 0.5, 0.3333, 0.4703], ["N", 0.6667, 0.6667, 0.4703], ["N", 0.8333, 1.0, 0.4703], ["N", 0.6667, 0.1667, 0.4703], ["N", 0.8333, 0.5, 0.4703], ["N", 0.0, 0.8333, 0.4703], ["N", 1.0, 0.3333, 0.4703], ["Ga", 0.1667, 0.6667, 0.4289], ["Ga", 0.3333, 1.0, 0.4289], ["Ga", 0.1667, 0.1667, 0.4289], ["Ga", 0.3333, 0.5, 0.4289], ["Ga", 0.5, 0.8333, 0.4289], ["Ga", 0.5, 0.3333, 0.4289], ["Ga", 0.6667, 0.6667, 0.4289], ["Ga", 0.8333, 1.0, 0.4289], ["Ga", 0.6667, 0.1667, 0.4289], ["Ga", 0.8333, 0.5, 0.4289], ["Ga", 0.0, 0.8333, 0.4289], ["Ga", 1.0, 0.3333, 0.4289], ["N", 0.0, 0.5, 0.4153], ["N", 0.1667, 0.8333, 0.4153], ["N", 0.0, 0.0, 0.4153], ["N", 0.1667, 0.3333, 0.4153], ["N", 0.3333, 0.6667, 0.4153], ["N", 0.3333, 0.1667, 0.4153], ["N", 0.5, 0.5, 0.4153], ["N", 0.6667, 0.8333, 0.4153], ["N", 0.5, 0.0, 0.4153], ["N", 0.6667, 0.3333, 0.4153], ["N", 0.8333, 0.6667, 0.4153], ["N", 0.8333, 0.1667, 0.4153], ["Ga", 0.0, 0.5, 0.3739], ["Ga", 0.1667, 0.8333, 0.3739], ["Ga", 0.0, 0.0, 0.3739], ["Ga", 0.1667, 0.3333, 0.3739], ["Ga", 0.3333, 0.6667, 0.3739], ["Ga", 0.3333, 0.1667, 0.3739], ["Ga", 0.5, 0.5, 0.3739], ["Ga", 0.6667, 0.8333, 0.3739], ["Ga", 0.5, 0.0, 0.3739], ["Ga", 0.6667, 0.3333, 0.3739], ["Ga", 0.8333, 0.6667, 0.3739], ["Ga", 0.8333, 0.1667, 0.3739], ["N", 0.1667, 0.6667, 0.3604], ["N", 0.3333, 1.0, 0.3604], ["N", 0.1667, 0.1667, 0.3604], ["N", 0.3333, 0.5, 0.3604], ["N", 0.5, 0.8333, 0.3604], ["N", 0.5, 0.3333, 0.3604], ["N", 0.6667, 0.6667, 0.3604], ["N", 0.8333, 1.0, 0.3604], ["N", 0.6667, 0.1667, 0.3604], ["N", 0.8333, 0.5, 0.3604], ["N", 0.0, 0.8333, 0.3604], ["N", 1.0, 0.3333, 0.3604], ["H", 0.3333, 1.0, 0.3388], ["H", 0.1667, 0.1667, 0.3388], ["H", 0.3333, 0.5, 0.3388], ["H", 0.5, 0.8333, 0.3388], ["H", 0.6667, 0.6667, 0.3388], ["H", 0.6667, 0.1667, 0.3388], ["H", 0.8333, 0.5, 0.3388], ["H", 0.0, 0.8333, 0.3388], ["H", 1.0, 0.3333, 0.3388], ["Ga", 0.9882, 0.496, 0.9984], ["Ga", 0.1652, 0.8329, 0.0006], ["Ga", 0.0032, 0.0058, 0.9995], ["Ga", 0.1658, 0.3322, 0.0009], ["Ga", 0.3284, 0.6666, 0.003], ["Ga", 0.3308, 0.163, 0.0], ["Ga", 0.4937, 0.5038, 0.0027], ["Ga", 0.6696, 0.836, 0.9995], ["Ga", 0.495, 0.9946, 0.9983], ["Ga", 0.6619, 0.3366, 0.9995], ["Ga", 0.835, 0.6736, 0.0031], ["Ga", 0.8341, 0.1676, 0.9989], ["N", 0.1564, 0.662, 0.0138], ["N", 0.3331, 0.9995, 0.0138], ["N", 0.1678, 0.1679, 0.0137], ["N", 0.3245, 0.4989, 0.0157], ["N", 0.5, 0.8329, 0.0135], ["N", 0.4943, 0.3335, 0.0132], ["N", 0.6658, 0.6681, 0.0146], ["N", 0.8357, 0.0029, 0.0139], ["N", 0.6632, 0.167, 0.0109], ["N", 0.827, 0.5006, 0.0141], ["N", 0.0025, 0.8401, 0.0142], ["N", 0.9992, 0.3353, 0.0125], ["Ga", 0.1643, 0.6656, 0.055], ["Ga", 0.3337, 0.9999, 0.0549], ["Ga", 0.1668, 0.1665, 0.0551], ["Ga", 0.3318, 0.4996, 0.0561], ["Ga", 0.5008, 0.8339, 0.0549], ["Ga", 0.4993, 0.333, 0.0549], ["Ga", 0.6667, 0.6675, 0.0555], ["Ga", 0.834, 0.0004, 0.0548], ["Ga", 0.6662, 0.1663, 0.0538], ["Ga", 0.8328, 0.4997, 0.0552], ["Ga", 0.0012, 0.8352, 0.0553], ["Ga", 0.0, 0.3339, 0.0544], ["N", 0.0, 0.5, 0.0685], ["N", 0.1667, 0.8333, 0.0685], ["N", 0.0, 0.0, 0.0685], ["N", 0.1667, 0.3333, 0.0685], ["N", 0.3333, 0.6667, 0.0685], ["N", 0.3333, 0.1667, 0.0685], ["N", 0.5, 0.5, 0.0685], ["N", 0.6667, 0.8333, 0.0685], ["N", 0.5, 0.0, 0.0685], ["N", 0.6667, 0.3333, 0.0685], ["N", 0.8333, 0.6667, 0.0685], ["N", 0.8333, 0.1667, 0.0685], ["Ga", 0.0, 0.5, 0.1099], ["Ga", 0.1667, 0.8333, 0.1099], ["Ga", 0.0, 0.0, 0.1099], ["Ga", 0.1667, 0.3333, 0.1099], ["Ga", 0.3333, 0.6667, 0.1099], ["Ga", 0.3333, 0.1667, 0.1099], ["Ga", 0.5, 0.5, 0.1099], ["Ga", 0.6667, 0.8333, 0.1099], ["Ga", 0.5, 0.0, 0.1099], ["Ga", 0.6667, 0.3333, 0.1099], ["Ga", 0.8333, 0.6667, 0.1099], ["Ga", 0.8333, 0.1667, 0.1099], ["N", 0.1667, 0.6667, 0.1235], ["N", 0.3333, 1.0, 0.1235], ["N", 0.1667, 0.1667, 0.1235], ["N", 0.3333, 0.5, 0.1235], ["N", 0.5, 0.8333, 0.1235], ["N", 0.5, 0.3333, 0.1235], ["N", 0.6667, 0.6667, 0.1235], ["N", 0.8333, 1.0, 0.1235], ["N", 0.6667, 0.1667, 0.1235], ["N", 0.8333, 0.5, 0.1235], ["N", 0.0, 0.8333, 0.1235], ["N", 1.0, 0.3333, 0.1235], ["Ga", 0.1667, 0.6667, 0.1649], ["Ga", 0.3333, 1.0, 0.1649], ["Ga", 0.1667, 0.1667, 0.1649], ["Ga", 0.3333, 0.5, 0.1649], ["Ga", 0.5, 0.8333, 0.1649], ["Ga", 0.5, 0.3333, 0.1649], ["Ga", 0.6667, 0.6667, 0.1649], ["Ga", 0.8333, 1.0, 0.1649], ["Ga", 0.6667, 0.1667, 0.1649], ["Ga", 0.8333, 0.5, 0.1649], ["Ga", 0.0, 0.8333, 0.1649], ["Ga", 1.0, 0.3333, 0.1649], ["N", 0.0, 0.5, 0.1784], ["N", 0.1667, 0.8333, 0.1784], ["N", 0.0, 0.0, 0.1784], ["N", 0.1667, 0.3333, 0.1784], ["N", 0.3333, 0.6667, 0.1784], ["N", 0.3333, 0.1667, 0.1784], ["N", 0.5, 0.5, 0.1784], ["N", 0.6667, 0.8333, 0.1784], ["N", 0.5, 0.0, 0.1784], ["N", 0.6667, 0.3333, 0.1784], ["N", 0.8333, 0.6667, 0.1784], ["N", 0.8333, 0.1667, 0.1784], ["Ga", 0.0, 0.5, 0.2198], ["Ga", 0.1667, 0.8333, 0.2198], ["Ga", 0.0, 0.0, 0.2198], ["Ga", 0.1667, 0.3333, 0.2198], ["Ga", 0.3333, 0.6667, 0.2198], ["Ga", 0.3333, 0.1667, 0.2198], ["Ga", 0.5, 0.5, 0.2198], ["Ga", 0.6667, 0.8333, 0.2198], ["Ga", 0.5, 0.0, 0.2198], ["Ga", 0.6667, 0.3333, 0.2198], ["Ga", 0.8333, 0.6667, 0.2198], ["Ga", 0.8333, 0.1667, 0.2198], ["N", 0.1667, 0.6667, 0.2334], ["N", 0.3333, 1.0, 0.2334], ["N", 0.1667, 0.1667, 0.2334], ["N", 0.3333, 0.5, 0.2334], ["N", 0.5, 0.8333, 0.2334], ["N", 0.5, 0.3333, 0.2334], ["N", 0.6667, 0.6667, 0.2334], ["N", 0.8333, 1.0, 0.2334], ["N", 0.6667, 0.1667, 0.2334], ["N", 0.8333, 0.5, 0.2334], ["N", 0.0, 0.8333, 0.2334], ["N", 1.0, 0.3333, 0.2334], ["H", 0.3333, 1.0, 0.255], ["H", 0.1667, 0.1667, 0.255], ["H", 0.3333, 0.5, 0.255], ["H", 0.5, 0.8333, 0.255], ["H", 0.6667, 0.6667, 0.255], ["H", 0.6667, 0.1667, 0.255], ["H", 0.8333, 0.5, 0.255], ["H", 0.0, 0.8333, 0.255], ["H", 1.0, 0.3333, 0.255], ["O", 0.7732, 0.9816, 0.8565], ["Al", 0.6541, 0.6044, 0.7413], ["Al", 0.4442, 0.7665, 0.804], ["Al", 0.6764, 0.8837, 0.704], ["O", 0.1214, 0.4541, 0.9252], ["O", 0.3984, 0.2277, 0.8034], ["O", 0.2968, 0.6625, 0.9634], ["Al", 0.35, 0.8446, 0.7555], ["Al", 0.0056, 0.6681, 0.6478], ["O", 0.5393, 0.7524, 0.6814], ["O", 0.3366, 0.5869, 0.8108], ["O", 0.2266, 0.5062, 0.8737], ["O", 0.6346, 0.3214, 0.6314], ["O", 0.5687, 0.1292, 0.6775], ["Al", 0.0584, 0.9799, 0.8144], ["Al", 0.2128, 0.2074, 0.9397], ["Al", 0.1839, 0.0852, 0.7089], ["N", 0.7002, 0.8451, 0.9601], ["O", 0.4684, 0.554, 0.9673], ["Al", 0.4902, 0.243, 0.939], ["Ge", 0.0203, 0.8467, 0.9465], ["O", 0.9468, 0.3953, 0.8326], ["Al", 0.46, 0.601, 0.7058], ["O", 0.6325, 0.7352, 0.7254], ["O", 0.3641, 0.6554, 0.6304], ["O", 0.9903, 0.8306, 0.9112], ["N", 0.16, 0.8252, 0.9603], ["O", 0.318, 0.7836, 0.9105], ["Al", 0.3034, 0.3583, 0.7385], ["Al", 0.0984, 0.3624, 0.8927], ["O", 0.4134, 0.0219, 0.7722], ["Al", 0.7788, 0.4218, 0.7621], ["Ge", 0.1727, 0.9977, 0.6473], ["Al", 0.8865, 0.5433, 0.7069], ["O", 0.5938, 0.0311, 0.8749], ["Al", 0.9502, 0.4265, 0.9267], ["Al", 0.8361, 0.963, 0.6479], ["O", 0.9003, 0.1455, 0.6361], ["N", 0.7517, 0.5137, 0.7339], ["O", 0.4409, 0.9042, 0.8244], ["O", 0.9073, 0.4506, 0.9618], ["O", 0.0878, 0.2617, 0.7428], ["O", 0.6237, 0.8457, 0.8109], ["O", 0.1167, 0.1233, 0.7915], ["Al", 0.2915, 0.5511, 0.7732], ["N", 0.6354, 0.2708, 0.8479], ["O", 0.8342, 0.5257, 0.8656], ["Al", 0.7856, 0.5248, 0.945], ["O", 0.0688, 0.5541, 0.633], ["N", 0.018, 0.6944, 0.6864], ["O", 0.7349, 0.465, 0.6823], ["Al", 0.2723, 0.2788, 0.8027], ["Ge", 0.4952, 0.4866, 0.9067], ["Al", 0.7576, 0.857, 0.7889], ["Al", 0.5143, 0.6692, 0.6485], ["O", 0.542, 0.5238, 0.6338], ["O", 0.8562, 0.3208, 0.7729], ["Al", 0.9389, 0.6857, 0.888], ["O", 0.5431, 0.2101, 0.7275], ["O", 0.2855, 0.5226, 0.728], ["Al", 0.7764, 0.0906, 0.8855], ["O", 0.3972, 0.3215, 0.9227], ["Ge", 0.5131, 0.0481, 0.7101], ["O", 0.0976, 0.7646, 0.868], ["Al", 0.2188, 0.1932, 0.8672], ["O", 0.6785, 0.8266, 0.6318], ["O", 0.6288, 0.9957, 0.721], ["O", 0.2077, 0.3381, 0.9613], ["N", 0.3221, 0.1642, 0.6337], ["O", 0.7073, 0.6829, 0.7751], ["O", 0.8303, 0.0168, 0.9107], ["Al", 0.0565, 0.2444, 0.659], ["O", 0.1607, 0.241, 0.8996], ["O", 0.1746, 0.2046, 0.6803], ["N", 0.8942, 0.2963, 0.8895], ["O", 0.0445, 0.9915, 0.7307], ["O", 0.8648, 0.6899, 0.9634], ["O", 0.5236, 0.4666, 0.8718], ["Al", 0.9984, 0.3563, 0.7501], ["N", 0.4709, 0.7158, 0.8595], ["N", 0.4877, 0.4628, 0.7236], ["N", 0.9854, 0.4674, 0.7239], ["O", 0.5669, 0.2116, 0.91], ["Al", 0.576, 0.3274, 0.8148], ["O", 0.8045, 0.7271, 0.8709], ["O", 0.8998, 0.5507, 0.916], ["Al", 0.8678, 0.8905, 0.8535], ["O", 0.8625, 0.1596, 0.9608], ["Ge", 0.8451, 0.0044, 0.9465], ["O", 0.1982, 0.3455, 0.6335], ["Al", 0.3636, 0.6771, 0.8906], ["O", 0.6141, 0.3215, 0.7786], ["Al", 0.5834, 0.8961, 0.8468], ["Al", 0.3355, 0.3318, 0.6592], ["Al", 0.3224, 0.927, 0.8032], ["Al", 0.4495, 0.1914, 0.7611], ["O", 0.6586, 0.5741, 0.9264], ["Al", 0.0167, 0.0856, 0.7561], ["Al", 0.3463, 0.5355, 0.8453], ["O", 0.0894, 0.3992, 0.6752], ["Ge", 0.3092, 0.8197, 0.9457], ["Al", 0.9688, 0.4545, 0.7983], ["N", 0.8404, 0.6314, 0.6331], ["N", 0.3415, 0.8905, 0.7193], ["Ge", 0.4895, 0.1696, 0.6496], ["O", 0.3298, 0.157, 0.9597], ["N", 0.2264, 0.9856, 0.6823], ["O", 0.195, 0.9422, 0.8211], ["N", 0.4315, 0.6014, 0.9179], ["Al", 0.6843, 0.488, 0.6481], ["O", 0.008, 0.9847, 0.6342], ["O", 0.4229, 0.7352, 0.7662], ["Al", 0.5917, 0.6798, 0.944], ["O", 0.8264, 0.9704, 0.6835], ["Ge", 0.2002, 0.8109, 0.6935], ["O", 0.6372, 0.3646, 0.96], ["O", 0.4749, 0.3104, 0.6745], ["N", 0.0649, 0.022, 0.8546], ["O", 0.111, 0.4735, 0.7782], ["O", 0.4746, 0.0225, 0.6306], ["O", 0.1468, 0.8358, 0.6314], ["Al", 0.5868, 0.3788, 0.7075], ["Al", 0.6934, 0.5562, 0.8579], ["N", 0.8789, 0.833, 0.8152], ["O", 0.2717, 0.3328, 0.8397], ["Ge", 0.5179, 0.1476, 0.8752], ["Ge", 0.1778, 0.939, 0.86], ["O", 0.3041, 0.1938, 0.7389], ["O", 0.3714, 0.5056, 0.6721], ["O", 0.6603, 0.5162, 0.822], ["O", 0.8493, 0.0018, 0.7688], ["Ge", 0.8252, 0.3623, 0.8589], ["Al", 0.1423, 0.5122, 0.705], ["Al", 0.8025, 0.6496, 0.801], ["N", 0.3306, 0.1001, 0.8722], ["Al", 0.2145, 0.5445, 0.6524], ["O", 0.2339, 0.773, 0.784], ["O", 0.3214, 0.405, 0.7754], ["N", 0.0238, 0.0167, 0.9565], ["Al", 0.2938, 0.5146, 0.9466], ["O", 0.4606, 0.9638, 0.9597], ["O", 0.8829, 0.5527, 0.7906], ["O", 0.2405, 0.663, 0.6823]]}, "structure_after_r2scan": {"lattice_angstrom": [[9.567, 5.524, 0.0], [-9.567, 5.524, 0.0], [0.0, 0.0, 47.255]], "sites_fractional": [["Ga", 0.0082, 0.5057, 0.5948], ["Ga", 0.17, 0.8343, 0.5921], ["Ga", 0.0031, 0.9954, 0.5928], ["Ga", 0.1755, 0.3334, 0.5939], ["Ga", 0.3396, 0.6678, 0.592], ["Ga", 0.3344, 0.1655, 0.5933], ["Ga", 0.5086, 0.501, 0.5934], ["Ga", 0.6686, 0.8306, 0.5925], ["Ga", 0.5003, 0.0022, 0.5938], ["Ga", 0.6698, 0.3298, 0.5927], ["Ga", 0.8346, 0.6623, 0.5952], ["Ga", 0.8459, 0.1667, 0.5968], ["N", 0.1735, 0.6695, 0.5795], ["N", 0.3332, 0.0003, 0.5787], ["N", 0.1665, 0.1644, 0.5799], ["N", 0.3399, 0.4989, 0.5798], ["N", 0.5045, 0.8367, 0.5801], ["N", 0.5022, 0.332, 0.5797], ["N", 0.6711, 0.6664, 0.5793], ["N", 0.8377, 0.9997, 0.581], ["N", 0.6773, 0.1651, 0.5816], ["N", 0.8382, 0.4949, 0.5798], ["N", 0.0002, 0.8299, 0.5795], ["N", 0.007, 0.3357, 0.5823], ["Ga", 0.1672, 0.6671, 0.5385], ["Ga", 0.3331, 0.0001, 0.5383], ["Ga", 0.1668, 0.1664, 0.5388], ["Ga", 0.3344, 0.4995, 0.5387], ["Ga", 0.5006, 0.8343, 0.5388], ["Ga", 0.5, 0.3334, 0.5387], ["Ga", 0.6676, 0.6664, 0.5387], ["Ga", 0.834, 0.0005, 0.5391], ["Ga", 0.6687, 0.1665, 0.5396], ["Ga", 0.8342, 0.4996, 0.5391], ["Ga", 0.9993, 0.8323, 0.5387], ["Ga", 0.0004, 0.3338, 0.5399], ["N", 0.0, 0.5, 0.5252], ["N", 0.1667, 0.8333, 0.5252], ["N", 0.0, 0.0, 0.5252], ["N", 0.1667, 0.3333, 0.5252], ["N", 0.3333, 0.6667, 0.5252], ["N", 0.3333, 0.1667, 0.5252], ["N", 0.5, 0.5, 0.5252], ["N", 0.6667, 0.8333, 0.5252], ["N", 0.5, 0.0, 0.5252], ["N", 0.6667, 0.3333, 0.5252], ["N", 0.8333, 0.6667, 0.5252], ["N", 0.8333, 0.1667, 0.5252], ["Ga", 0.0, 0.5, 0.4838], ["Ga", 0.1667, 0.8333, 0.4838], ["Ga", 0.0, 0.0, 0.4838], ["Ga", 0.1667, 0.3333, 0.4838], ["Ga", 0.3333, 0.6667, 0.4838], ["Ga", 0.3333, 0.1667, 0.4838], ["Ga", 0.5, 0.5, 0.4838], ["Ga", 0.6667, 0.8333, 0.4838], ["Ga", 0.5, 0.0, 0.4838], ["Ga", 0.6667, 0.3333, 0.4838], ["Ga", 0.8333, 0.6667, 0.4838], ["Ga", 0.8333, 0.1667, 0.4838], ["N", 0.1667, 0.6667, 0.4703], ["N", 0.3333, 1.0, 0.4703], ["N", 0.1667, 0.1667, 0.4703], ["N", 0.3333, 0.5, 0.4703], ["N", 0.5, 0.8333, 0.4703], ["N", 0.5, 0.3333, 0.4703], ["N", 0.6667, 0.6667, 0.4703], ["N", 0.8333, 1.0, 0.4703], ["N", 0.6667, 0.1667, 0.4703], ["N", 0.8333, 0.5, 0.4703], ["N", 0.0, 0.8333, 0.4703], ["N", 1.0, 0.3333, 0.4703], ["Ga", 0.1667, 0.6667, 0.4289], ["Ga", 0.3333, 1.0, 0.4289], ["Ga", 0.1667, 0.1667, 0.4289], ["Ga", 0.3333, 0.5, 0.4289], ["Ga", 0.5, 0.8333, 0.4289], ["Ga", 0.5, 0.3333, 0.4289], ["Ga", 0.6667, 0.6667, 0.4289], ["Ga", 0.8333, 1.0, 0.4289], ["Ga", 0.6667, 0.1667, 0.4289], ["Ga", 0.8333, 0.5, 0.4289], ["Ga", 0.0, 0.8333, 0.4289], ["Ga", 1.0, 0.3333, 0.4289], ["N", 0.0, 0.5, 0.4153], ["N", 0.1667, 0.8333, 0.4153], ["N", 0.0, 0.0, 0.4153], ["N", 0.1667, 0.3333, 0.4153], ["N", 0.3333, 0.6667, 0.4153], ["N", 0.3333, 0.1667, 0.4153], ["N", 0.5, 0.5, 0.4153], ["N", 0.6667, 0.8333, 0.4153], ["N", 0.5, 0.0, 0.4153], ["N", 0.6667, 0.3333, 0.4153], ["N", 0.8333, 0.6667, 0.4153], ["N", 0.8333, 0.1667, 0.4153], ["Ga", 0.0, 0.5, 0.3739], ["Ga", 0.1667, 0.8333, 0.3739], ["Ga", 0.0, 0.0, 0.3739], ["Ga", 0.1667, 0.3333, 0.3739], ["Ga", 0.3333, 0.6667, 0.3739], ["Ga", 0.3333, 0.1667, 0.3739], ["Ga", 0.5, 0.5, 0.3739], ["Ga", 0.6667, 0.8333, 0.3739], ["Ga", 0.5, 0.0, 0.3739], ["Ga", 0.6667, 0.3333, 0.3739], ["Ga", 0.8333, 0.6667, 0.3739], ["Ga", 0.8333, 0.1667, 0.3739], ["N", 0.1667, 0.6667, 0.3604], ["N", 0.3333, 1.0, 0.3604], ["N", 0.1667, 0.1667, 0.3604], ["N", 0.3333, 0.5, 0.3604], ["N", 0.5, 0.8333, 0.3604], ["N", 0.5, 0.3333, 0.3604], ["N", 0.6667, 0.6667, 0.3604], ["N", 0.8333, 1.0, 0.3604], ["N", 0.6667, 0.1667, 0.3604], ["N", 0.8333, 0.5, 0.3604], ["N", 0.0, 0.8333, 0.3604], ["N", 1.0, 0.3333, 0.3604], ["H", 0.3333, 1.0, 0.3388], ["H", 0.1667, 0.1667, 0.3388], ["H", 0.3333, 0.5, 0.3388], ["H", 0.5, 0.8333, 0.3388], ["H", 0.6667, 0.6667, 0.3388], ["H", 0.6667, 0.1667, 0.3388], ["H", 0.8333, 0.5, 0.3388], ["H", 0.0, 0.8333, 0.3388], ["H", 1.0, 0.3333, 0.3388], ["Ga", 0.987, 0.496, 0.9982], ["Ga", 0.1641, 0.8331, 0.0006], ["Ga", 0.0017, 0.0061, 0.9993], ["Ga", 0.1654, 0.3325, 0.0008], ["Ga", 0.3273, 0.6663, 0.0029], ["Ga", 0.3296, 0.1633, 0.9998], ["Ga", 0.4928, 0.5043, 0.0025], ["Ga", 0.6679, 0.8358, 0.9992], ["Ga", 0.4936, 0.9946, 0.9983], ["Ga", 0.6613, 0.3375, 0.9994], ["Ga", 0.8341, 0.6734, 0.0032], ["Ga", 0.8328, 0.1681, 0.9987], ["N", 0.1557, 0.6623, 0.0139], ["N", 0.3321, 0.0, 0.0139], ["N", 0.1667, 0.1678, 0.0137], ["N", 0.3238, 0.4991, 0.0158], ["N", 0.4988, 0.8328, 0.0135], ["N", 0.4934, 0.334, 0.0132], ["N", 0.6652, 0.6685, 0.0145], ["N", 0.8344, 0.0031, 0.0137], ["N", 0.6623, 0.1676, 0.0109], ["N", 0.8265, 0.5008, 0.0142], ["N", 0.0014, 0.8405, 0.0142], ["N", 0.9984, 0.3354, 0.0125], ["Ga", 0.1642, 0.6655, 0.0549], ["Ga", 0.3337, 0.0001, 0.0549], ["Ga", 0.1667, 0.1666, 0.055], ["Ga", 0.3316, 0.4996, 0.0561], ["Ga", 0.5007, 0.8339, 0.0548], ["Ga", 0.4991, 0.3331, 0.0548], ["Ga", 0.6666, 0.6675, 0.0554], ["Ga", 0.8338, 0.0003, 0.0546], ["Ga", 0.6659, 0.1664, 0.0538], ["Ga", 0.8327, 0.4997, 0.0552], ["Ga", 0.001, 0.8353, 0.0553], ["Ga", 1.0, 0.334, 0.0543], ["N", 0.0, 0.5, 0.0685], ["N", 0.1667, 0.8333, 0.0685], ["N", 0.0, 0.0, 0.0685], ["N", 0.1667, 0.3333, 0.0685], ["N", 0.3333, 0.6667, 0.0685], ["N", 0.3333, 0.1667, 0.0685], ["N", 0.5, 0.5, 0.0685], ["N", 0.6667, 0.8333, 0.0685], ["N", 0.5, 0.0, 0.0685], ["N", 0.6667, 0.3333, 0.0685], ["N", 0.8333, 0.6667, 0.0685], ["N", 0.8333, 0.1667, 0.0685], ["Ga", 0.0, 0.5, 0.1099], ["Ga", 0.1667, 0.8333, 0.1099], ["Ga", 0.0, 0.0, 0.1099], ["Ga", 0.1667, 0.3333, 0.1099], ["Ga", 0.3333, 0.6667, 0.1099], ["Ga", 0.3333, 0.1667, 0.1099], ["Ga", 0.5, 0.5, 0.1099], ["Ga", 0.6667, 0.8333, 0.1099], ["Ga", 0.5, 0.0, 0.1099], ["Ga", 0.6667, 0.3333, 0.1099], ["Ga", 0.8333, 0.6667, 0.1099], ["Ga", 0.8333, 0.1667, 0.1099], ["N", 0.1667, 0.6667, 0.1235], ["N", 0.3333, 1.0, 0.1235], ["N", 0.1667, 0.1667, 0.1235], ["N", 0.3333, 0.5, 0.1235], ["N", 0.5, 0.8333, 0.1235], ["N", 0.5, 0.3333, 0.1235], ["N", 0.6667, 0.6667, 0.1235], ["N", 0.8333, 1.0, 0.1235], ["N", 0.6667, 0.1667, 0.1235], ["N", 0.8333, 0.5, 0.1235], ["N", 0.0, 0.8333, 0.1235], ["N", 1.0, 0.3333, 0.1235], ["Ga", 0.1667, 0.6667, 0.1649], ["Ga", 0.3333, 1.0, 0.1649], ["Ga", 0.1667, 0.1667, 0.1649], ["Ga", 0.3333, 0.5, 0.1649], ["Ga", 0.5, 0.8333, 0.1649], ["Ga", 0.5, 0.3333, 0.1649], ["Ga", 0.6667, 0.6667, 0.1649], ["Ga", 0.8333, 1.0, 0.1649], ["Ga", 0.6667, 0.1667, 0.1649], ["Ga", 0.8333, 0.5, 0.1649], ["Ga", 0.0, 0.8333, 0.1649], ["Ga", 1.0, 0.3333, 0.1649], ["N", 0.0, 0.5, 0.1784], ["N", 0.1667, 0.8333, 0.1784], ["N", 0.0, 0.0, 0.1784], ["N", 0.1667, 0.3333, 0.1784], ["N", 0.3333, 0.6667, 0.1784], ["N", 0.3333, 0.1667, 0.1784], ["N", 0.5, 0.5, 0.1784], ["N", 0.6667, 0.8333, 0.1784], ["N", 0.5, 0.0, 0.1784], ["N", 0.6667, 0.3333, 0.1784], ["N", 0.8333, 0.6667, 0.1784], ["N", 0.8333, 0.1667, 0.1784], ["Ga", 0.0, 0.5, 0.2198], ["Ga", 0.1667, 0.8333, 0.2198], ["Ga", 0.0, 0.0, 0.2198], ["Ga", 0.1667, 0.3333, 0.2198], ["Ga", 0.3333, 0.6667, 0.2198], ["Ga", 0.3333, 0.1667, 0.2198], ["Ga", 0.5, 0.5, 0.2198], ["Ga", 0.6667, 0.8333, 0.2198], ["Ga", 0.5, 0.0, 0.2198], ["Ga", 0.6667, 0.3333, 0.2198], ["Ga", 0.8333, 0.6667, 0.2198], ["Ga", 0.8333, 0.1667, 0.2198], ["N", 0.1667, 0.6667, 0.2334], ["N", 0.3333, 1.0, 0.2334], ["N", 0.1667, 0.1667, 0.2334], ["N", 0.3333, 0.5, 0.2334], ["N", 0.5, 0.8333, 0.2334], ["N", 0.5, 0.3333, 0.2334], ["N", 0.6667, 0.6667, 0.2334], ["N", 0.8333, 1.0, 0.2334], ["N", 0.6667, 0.1667, 0.2334], ["N", 0.8333, 0.5, 0.2334], ["N", 0.0, 0.8333, 0.2334], ["N", 1.0, 0.3333, 0.2334], ["H", 0.3333, 1.0, 0.255], ["H", 0.1667, 0.1667, 0.255], ["H", 0.3333, 0.5, 0.255], ["H", 0.5, 0.8333, 0.255], ["H", 0.6667, 0.6667, 0.255], ["H", 0.6667, 0.1667, 0.255], ["H", 0.8333, 0.5, 0.255], ["H", 0.0, 0.8333, 0.255], ["H", 1.0, 0.3333, 0.255], ["O", 0.7663, 0.9802, 0.857], ["Al", 0.6492, 0.6034, 0.7415], ["Al", 0.4422, 0.7666, 0.8043], ["Al", 0.6702, 0.8812, 0.7043], ["O", 0.116, 0.4532, 0.9256], ["O", 0.3918, 0.2305, 0.805], ["O", 0.2932, 0.6616, 0.9635], ["Al", 0.3366, 0.8442, 0.7559], ["Al", 0.9977, 0.6668, 0.6482], ["O", 0.5347, 0.7507, 0.6814], ["O", 0.3285, 0.5879, 0.8109], ["O", 0.2179, 0.5075, 0.8741], ["O", 0.6287, 0.3172, 0.6314], ["O", 0.5597, 0.1218, 0.6776], ["Al", 0.0534, 0.9816, 0.815], ["Al", 0.2105, 0.2092, 0.9393], ["Al", 0.1776, 0.0854, 0.7095], ["N", 0.6957, 0.8452, 0.9598], ["O", 0.4658, 0.5553, 0.9674], ["Al", 0.4872, 0.2454, 0.939], ["Ge", 0.0169, 0.8469, 0.9467], ["O", 0.9423, 0.3944, 0.8324], ["Al", 0.4562, 0.5992, 0.7061], ["O", 0.626, 0.7337, 0.7259], ["O", 0.3584, 0.6515, 0.6305], ["O", 0.9858, 0.8291, 0.9115], ["N", 0.1573, 0.826, 0.9605], ["O", 0.3147, 0.7841, 0.9107], ["Al", 0.3, 0.3592, 0.7391], ["Al", 0.0923, 0.3619, 0.8929], ["O", 0.4048, 0.0214, 0.7727], ["Al", 0.7696, 0.4193, 0.7625], ["Ge", 0.1662, 0.9967, 0.6479], ["Al", 0.8809, 0.5405, 0.7071], ["O", 0.5878, 0.0317, 0.8752], ["Al", 0.9445, 0.4249, 0.9268], ["Al", 0.8298, 0.9609, 0.6483], ["O", 0.8951, 0.1442, 0.6364], ["N", 0.746, 0.5119, 0.734], ["O", 0.4319, 0.9007, 0.8241], ["O", 0.9047, 0.4514, 0.9619], ["O", 0.0825, 0.2613, 0.7431], ["O", 0.62, 0.8466, 0.8113], ["O", 0.1112, 0.1253, 0.7922], ["Al", 0.2842, 0.5515, 0.7732], ["N", 0.6313, 0.2718, 0.8481], ["O", 0.8338, 0.5278, 0.8651], ["Al", 0.7812, 0.5261, 0.9448], ["O", 0.0637, 0.5552, 0.6329], ["N", 0.009, 0.695, 0.6866], ["O", 0.7301, 0.4605, 0.6824], ["Al", 0.2667, 0.2811, 0.8032], ["Ge", 0.4921, 0.4867, 0.9065], ["Al", 0.754, 0.8577, 0.7895], ["Al", 0.5074, 0.6632, 0.6491], ["O", 0.5363, 0.5201, 0.6336], ["O", 0.8497, 0.3208, 0.7728], ["Al", 0.9351, 0.6851, 0.888], ["O", 0.5376, 0.2082, 0.7276], ["O", 0.2814, 0.5229, 0.7281], ["Al", 0.7702, 0.0906, 0.8857], ["O", 0.394, 0.3229, 0.923], ["Ge", 0.5058, 0.0453, 0.7106], ["O", 0.0951, 0.7656, 0.8687], ["Al", 0.2146, 0.1948, 0.8674], ["O", 0.6735, 0.8239, 0.6319], ["O", 0.6232, 0.9944, 0.7209], ["O", 0.2049, 0.3383, 0.9614], ["N", 0.3169, 0.1609, 0.6338], ["O", 0.7034, 0.6839, 0.7754], ["O", 0.8268, 0.0173, 0.9106], ["Al", 0.0533, 0.2446, 0.6589], ["O", 0.157, 0.2422, 0.9003], ["O", 0.1682, 0.2027, 0.6804], ["N", 0.8893, 0.2966, 0.8898], ["O", 0.0405, 0.9916, 0.7316], ["O", 0.8622, 0.6899, 0.9636], ["O", 0.5234, 0.4615, 0.8723], ["Al", 0.9915, 0.3551, 0.75], ["N", 0.4646, 0.7138, 0.8596], ["N", 0.483, 0.461, 0.7238], ["N", 0.9801, 0.4637, 0.7231], ["O", 0.5642, 0.2138, 0.9103], ["Al", 0.5693, 0.328, 0.8152], ["O", 0.8005, 0.7269, 0.8715], ["O", 0.8944, 0.5492, 0.9159], ["Al", 0.8621, 0.8901, 0.854], ["O", 0.8581, 0.1589, 0.9607], ["Ge", 0.8419, 0.004, 0.9463], ["O", 0.1944, 0.3375, 0.6333], ["Al", 0.3587, 0.6768, 0.8906], ["O", 0.6055, 0.3194, 0.779], ["Al", 0.5763, 0.8946, 0.8474], ["Al", 0.3307, 0.3293, 0.6594], ["Al", 0.312, 0.9237, 0.8034], ["Al", 0.4437, 0.1902, 0.761], ["O", 0.6551, 0.5746, 0.9265], ["Al", 0.0118, 0.0864, 0.7567], ["Al", 0.3347, 0.5363, 0.8453], ["O", 0.0884, 0.4013, 0.6745], ["Ge", 0.3057, 0.8191, 0.9458], ["Al", 0.9633, 0.4552, 0.7982], ["N", 0.8328, 0.626, 0.6329], ["N", 0.3335, 0.8897, 0.7196], ["Ge", 0.483, 0.166, 0.6499], ["O", 0.3267, 0.1576, 0.9597], ["N", 0.2187, 0.9847, 0.6828], ["O", 0.1899, 0.9441, 0.8221], ["N", 0.4268, 0.6, 0.9177], ["Al", 0.6774, 0.4827, 0.6485], ["O", 0.0018, 0.983, 0.6342], ["O", 0.4113, 0.737, 0.7669], ["Al", 0.5868, 0.6795, 0.9436], ["O", 0.8208, 0.966, 0.6838], ["Ge", 0.1909, 0.8105, 0.6942], ["O", 0.6343, 0.3667, 0.9602], ["O", 0.4713, 0.3088, 0.6743], ["N", 0.0596, 0.0229, 0.8553], ["O", 0.1042, 0.4737, 0.7779], ["O", 0.4701, 0.0211, 0.6302], ["O", 0.1398, 0.8346, 0.6317], ["Al", 0.583, 0.3782, 0.7078], ["Al", 0.6912, 0.5565, 0.8579], ["N", 0.8745, 0.8334, 0.8158], ["O", 0.2639, 0.3354, 0.8403], ["Ge", 0.5133, 0.1501, 0.8754], ["Ge", 0.173, 0.9404, 0.8608], ["O", 0.2996, 0.194, 0.7394], ["O", 0.3696, 0.5039, 0.6722], ["O", 0.6562, 0.5171, 0.8221], ["O", 0.8445, 0.0021, 0.7694], ["Ge", 0.8213, 0.3625, 0.8589], ["Al", 0.1387, 0.5114, 0.7051], ["Al", 0.7985, 0.6505, 0.8011], ["N", 0.3258, 0.102, 0.873], ["Al", 0.208, 0.5501, 0.6526], ["O", 0.2144, 0.7747, 0.7832], ["O", 0.3157, 0.4064, 0.7758], ["N", 0.0196, 0.0157, 0.9566], ["Al", 0.2892, 0.514, 0.9464], ["O", 0.4574, 0.9626, 0.9599], ["O", 0.8761, 0.5515, 0.7907], ["O", 0.234, 0.6645, 0.6825]]}, "definitions": "The barrier for holes is the channel's valence edge less the insulator's, and that for electrons is the insulator's conduction edge less the channel's. By our own rule, the glass's valence edge passes over one filled level for every 20 anions, which in oxides usually puts it 0.2 to 0.7 eV under the highest, and with nitrogen can put it further. Its conduction edge passes over up to as many empty levels that are spread over fewer than ten atoms.", "run_times": ["r²SCAN and HSE06 on the channel's crystal (4 atoms): 11 s on 16 vCPUs (Intel Xeon).", "melt, quench and vibrations of the glass with PET-MAD, 6 runs (125 atoms): 2,098 to 2,444 s each on 4 vCPUs (AMD EPYC).", "r²SCAN relaxation of the glass in the DFT code, 6 runs (125 atoms): 81 to 798 s each on 16 vCPUs (AMD EPYC, Intel Xeon).", "levels of the glass in the DFT code, once with HSE06 and twice with dielectric-dependent PBE0, 6 runs (125 atoms): 201 to 594 s each on 16 vCPUs (AMD EPYC, Intel Xeon).", "melt and quench of the insulator on the channel with PET-MAD, 10 runs (311 atoms): 897 to 3,128 s each on 16 vCPUs (AMD EPYC, Intel Xeon).", "r²SCAN relaxation of the stack in the DFT code, 10 runs (401 atoms): 257 to 1,066 s each on 16 vCPUs (AMD EPYC, Intel Xeon)."]}